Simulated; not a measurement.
{"formula": "MgTeF6", "space_group": "R-3", "property": "electric field gradients and quadrupole couplings", "method": {"name": "r²SCAN", "program": "dft", "known_error": "In our tests on 74 crystals, 83 quadrupole couplings of various elements lay typically 10% from the measured ones, and within 25% four times in five, though small ones can be far off."}, "notes": ["The gradients are for atoms at rest. Vzz is the tensor's principal value of largest size. A coupling is the size of eQVzz/h, for the isotope's tabulated quadrupole moment Q (Stone, IAEA, INDC(NDS)-0833, 2021).", "Spin–orbit coupling is left out, which can move the gradients at and beside Te. In our tests it moved some heavy elements' by next to nothing, and Bi's in Bi₂Se₃ by over half.", "The remaining notes are on the crystal's structure and ground state.", "The gap of a halide in r²SCAN is typically 25 to 35% too narrow, by our tests.", "With spin–orbit coupling a gap in r²SCAN is usually too narrow, so it needn't be nearer the real one than the gap without."], "values": {"sites": {"Mg": {"Vzz_1e21_V_per_m2": -0.142, "asymmetry": 0.0, "Vzz_axis": "along c", "isotope": "25Mg", "quadrupole_coupling_size_MHz": 0.684, "highest_NQR_line_MHz": 0.205}, "Te": {"Vzz_1e21_V_per_m2": -1.27, "asymmetry": 0.0}, "F": {"Vzz_1e21_V_per_m2": 10.6, "asymmetry": 0.15}}}, "structure": {"cell": {"a": 5.287, "c": 14.192}, "sites": [["Mg", "3a", 0, 0, 0], ["Te", "3b", 0, 0, 0.5], ["F", "18f", 0.0094, 0.3838, 0.7482]], "relaxed_in": "r²SCAN", "starting_structure": "a calculated one, made by putting other elements into a structure from the Materials Project or the Crystallography Open Database and relaxing it with the learned potential PET-OMat"}, "ground_state": {"method": "r²SCAN", "program": "dft", "energy_above_hull_meV_per_atom": 101, "magnetic_order": "none"}, "run_times": {"this_property": ["r²SCAN single point with electric field gradients (8 atoms, 7×7×7 k-mesh): 7 s on 4 vCPUs (AMD EPYC)."]}}